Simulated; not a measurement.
{"formula": "Sc6PdCu2", "space_group": "Immm", "property": "electric field gradients and quadrupole couplings", "method": {"name": "r²SCAN", "program": "our DFT code", "known_error": "In our tests on 74 crystals, none a known magnet or with a U, 83 quadrupole couplings lay typically 10% from the measured ones, but small ones can be far off, and in four salts with nearly degenerate d orbitals Fe's Mössbauer splittings were mostly 1.6 to 3 times too large."}, "notes": ["The gradients are for atoms at rest. Vzz is the tensor's principal value of largest size. A coupling is the size of eQVzz/h, for the isotope's tabulated quadrupole moment Q (Stone, IAEA, INDC(NDS)-0833, 2021). A site's number counts its element's sites in the structure's order.", "The gradients are those of the magnetic state, whose order, uneven filling of the orbitals or slight distortion can give a site a gradient or an asymmetry that the structure's symmetry forbids. Where it makes a site's atoms differ, the largest is given. An NQR line leaves out the hyperfine field of that order, which would split it."], "caution": "Some of these results are doubtful; see the notes after them.", "structure": {"cell": {"a": 8.8, "b": 8.899, "c": 9.128}, "sites": [["Sc", "8l", 0, 0.3254, 0.284], ["Sc", "8m", 0.1806, 0, 0.2676], ["Sc", "8n", 0.1971, 0.2491, 0], ["Pd", "2a", 0, 0, 0], ["Pd", "2d", 0.5, 0, 0.5], ["Cu", "4e", 0.3598, 0, 0], ["Cu", "4h", 0, 0.129, 0.5]], "relaxed_in": "r²SCAN", "starting_structure": "a calculated one from the Alexandria database"}, "values": {"sites": {"Sc1": {"Vzz_1e21_V_per_m2": -1.35, "asymmetry": 0.23, "isotope": "45Sc", "quadrupole_coupling_size_MHz": 7.21, "highest_NQR_line_MHz": 1.54}, "Sc2": {"Vzz_1e21_V_per_m2": -2.87, "asymmetry": 0.2, "isotope": "45Sc", "quadrupole_coupling_size_MHz": 15.3, "highest_NQR_line_MHz": 3.26}, "Sc3": {"Vzz_1e21_V_per_m2": 2.06, "asymmetry": 0.94, "isotope": "45Sc", "quadrupole_coupling_size_MHz": 11.0, "highest_NQR_line_MHz": 2.13}, "Pd1": {"Vzz_1e21_V_per_m2": -5.13, "asymmetry": 0.48, "isotope": "105Pd", "quadrupole_coupling_size_MHz": 81.9, "highest_NQR_line_MHz": 23.6}, "Pd2": {"Vzz_1e21_V_per_m2": 8.07, "asymmetry": 0.88, "isotope": "105Pd", "quadrupole_coupling_size_MHz": 129, "highest_NQR_line_MHz": 34.7}, "Cu1": {"Vzz_1e21_V_per_m2": -7.8, "asymmetry": 0.81, "Vzz_axis": "along c", "isotope": "63Cu", "quadrupole_coupling_size_MHz": 41.5, "highest_NQR_line_MHz": 22.9}, "Cu2": {"Vzz_1e21_V_per_m2": 1.46, "asymmetry": 0.24, "Vzz_axis": "along b (towards a neighbouring Cu)", "isotope": "63Cu", "quadrupole_coupling_size_MHz": 7.79, "highest_NQR_line_MHz": 3.93}}}, "ground_state": {"method": "r²SCAN", "program": "our DFT code", "energy_above_hull_meV_per_atom": 49, "magnetic_order": "ferromagnetic", "kind_of_order_is_decided_in_this_method": false}, "notes_on_the_results": {"notes": ["By Löwdin's projections, Cu1's d orbitals hold 9.67 electrons, and dxy + dx²−y² − (dxz + dyz)/2 − dz² is +0.01, with z along the axis of Vzz; Cu2's d orbitals hold 9.67 electrons, and dxy + dx²−y² − (dxz + dyz)/2 − dz² is −0.02, with z along the axis of Vzz. These counts move charge from anions to cations, so they compare only between sites with like neighbours, and to about 0.03 electron. A positive imbalance makes Vzz more positive, but uneven p orbitals, which aren't counted, often outweigh it.", "The gradient at Pd1 and Pd2 is what is left of large parts that cancel. In our repeats of gradients over 0.3 × 10²¹ V/m² that passed our other checks, our DFT code's and VASP's sizes differed by over a quarter at 3 of 36 sites of Pd and 12 of 55 of Pt.", "At Sc1, Sc2, Sc3, Pd1 and Pd2, a coarser mesh of k-points may change the gradient by up to a quarter, or by 0.04 × 10²¹ V/m² where it is small.", "Where the asymmetry is near 1, Vzz's sign and axis say little.", "The remaining notes are on the crystal's structure and ground state.", "The magnetic order is undecided, since the lowest states are too close to rank with confidence. DFT often gives a metal weak moments that the real one lacks, so this one's may not be real."]}, "run_times": {"this_property": ["Our DFT code, r²SCAN single point with electric field gradients, 2 runs (18 atoms, spin-polarised): 75 s (256 k-points) and 2.9 min (500 k-points) on 16 vCPUs (Intel Xeon).", "Our DFT code, r²SCAN single point (18 atoms, 256 k-points, spin-polarised): 43 s on 16 vCPUs (AMD EPYC).", "Together these used 78 vCPU-minutes."]}}